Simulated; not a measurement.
{"formula": "In4AsP3", "space_group": "Amm2", "property": "electronic permittivity and Born charges", "method": {"name": "HSE06 perturbation theory, with the ions held, on the structure from r²SCAN+rVV10", "program": "dft", "known_error": "In our tests of HSE06 on 19 crystals without moments, the electronic permittivity was typically 2% from the measured one, and at worst 35% too low."}, "notes": ["The indices and the reflectance, at normal incidence, hold well below the gap and above the vibrations, and the polarisability is by Clausius and Mossotti's relation. A single permittivity is a mean over directions, and the single index and the reflectance follow from the mean electronic permittivity. The principal indices are listed lowest first, and the birefringence is their spread.", "Tensors have x along a and y in the plane of a and b, and a Born tensor is that of the atom at its site's listed position, with a row for each direction of the field. An element's sites are numbered in the structure's order.", "The structure's stability wasn't tested in HSE06."], "caution": "Some of these results are doubtful; see the notes after them.", "structure": {"cell": {"a": 4.196, "b": 8.392, "c": 11.87}, "sites": [["In", "2a", 0, 0, 0], ["In", "2a", 0, 0, 0.4954], ["In", "4e", 0.5, 0.2456, 0.2437], ["As", "2b", 0.5, 0, 0.8704], ["P", "2b", 0.5, 0, 0.371], ["P", "4d", 0, 0.2493, 0.6208]], "relaxed_in": "r²SCAN+rVV10", "starting_structure": "a calculated one from the Materials Project"}, "values": {"electronic_permittivity": 9.61, "refractive_index": 3.1, "principal_refractive_indices": [3.099, 3.1, 3.102], "birefringence": 0.003, "reflectance_below_the_gap": 0.262, "electronic_polarisability_Å3_per_formula_unit": 37.0, "electronic_permittivity_tensor": [[9.62, 0, 0], [0, 9.6, 0], [0, 0, 9.61]], "born_charges_e": [{"site": "In1", "mean": 2.52, "tensor": [[2.54, 0, 0], [0, 2.49, 0], [0, 0, 2.52]]}, {"site": "In2", "mean": 2.63, "tensor": [[2.61, 0, 0], [0, 2.65, 0], [0, 0, 2.64]]}, {"site": "In3", "mean": 2.58, "tensor": [[2.57, 0, 0], [0, 2.58, 0.04], [0, 0.04, 2.58]]}, {"site": "As", "mean": -2.34, "tensor": [[-2.31, 0, 0], [0, -2.31, 0], [0, 0, -2.38]]}, {"site": "P1", "mean": -2.64, "tensor": [[-2.6, 0, 0], [0, -2.64, 0], [0, 0, -2.67]]}, {"site": "P2", "mean": -2.67, "tensor": [[-2.68, 0, 0], [0, -2.68, 0.02], [0, 0.02, -2.63]]}]}, "ground_state": {"method": "r²SCAN+rVV10", "program": "dft", "energy_above_hull_meV_per_atom": 4, "magnetic_order": "none"}, "notes_on_the_results": {"notes": ["Where the gap without exact exchange is narrow or closed, as it is here, HSE06's electronic permittivity can be far off.", "The remaining notes are on the crystal's structure and ground state.", "At its size, the gap in r²SCAN+rVV10 is typically 20 to 40% too narrow, by our tests, and can be under half the real one."]}, "run_times": {"this_property": ["HSE06 single point (8 atoms, 54 k-points): 64 s on 16 vCPUs (Intel Xeon).", "HSE06 DFPT permittivity and Born charges with their ground state (8 atoms, 54 k-points, 768-point k-mesh for the field's response in a reduced basis, 12-point k-mesh for the exact exchange in that response): 9.0 min on 32 vCPUs (AMD EPYC).", "Together these used 5.1 vCPU-hours."]}}